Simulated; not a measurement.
{"pair": "Al–Zn", "atomic_numbers": [13, 30], "series": ["Short-range repulsion between Al and another atom", "Short-range repulsion between Zn and another atom"], "about": "The energy of two neutral atoms as they're pushed together, over that of the separate atoms in the same method. It sets how an ion scatters and slows in plasma etching, sputtering and implantation. Each value is that of the lowest electronic state found with the nuclei at rest. A real collision can be too fast to stay in that state, and can eject electrons, and in a solid the neighbours change the last few eV.", "method": "All-electron calculations in PySCF, spin-unrestricted, with scalar relativity (spin-free X2C), Gaussian nuclei, density fitting and no spin–orbit coupling. The basis is Dyall's uncontracted all-electron triple-zeta one, to which we added even-tempered diffuse functions, and d and f functions in its gaps. It has no counterpoise correction. Of the functionals, r²SCAN is the main one, and only ωB97M-V has a term for dispersion.", "search": "At each distance r²SCAN searched the spins and the numbers of filled σ, π, δ and φ orbitals, in the like double-zeta basis, with real orbitals and the symmetry C2v. It moved one electron at a time, tried the neighbouring distances' configurations and orbitals, and tried opposite spins on the two atoms. The other methods ranked up to twelve of its configurations within 2 eV of its lowest, in that basis. Its own lowest few and each of theirs were then run in the triple-zeta basis, where each method gives its lowest. They all start from r²SCAN's orbitals, so they can miss a state that it puts higher or lacks, as where Hartree–Fock would part the two spins further, or slide into another of the same symmetry. No solution's stability was tested, so one may be a saddle point, and too high. For each free atom, up to eight within 2 eV were run in every method. A d-block atom was also run from every high-spin filling of its s and d orbitals, and of their hybrids. Under about 100 eV, Hartree–Fock then made a like search of its own for the pair, and gives the lower of its two results. MP2 and CCSD(T) weren't run on that search's states.", "correlated_methods": "CCSD(T) is unrestricted MP2 in the triple-zeta basis, plus the difference between CCSD(T) and MP2 in the double-zeta one, without its highest empty orbitals. For the pair it's the lowest over the configurations that are lowest in r²SCAN, ωB97M-V or MP2. A run with an amplitude over 0.6 has broken down, and isn't counted, for the pair or for an atom. CCSD(T) also needs the same Hartree–Fock determinant in both bases. So under 100 eV it isn't given where a jump in the difference between their MP2 correlation energies suggests otherwise, as at about 0.2% of points. MP2 and CCSD(T) correlate the outer 31 of the 43 electrons, and are given only at distances where a gap still lies between those and the rest. In MP2 tests of four heavy pairs that freeze shallow shells, that raised the repulsion by up to 4% at 20 to 110 eV, and by up to 16% at a few eV.", "formulas": "ZBL, Kr–C and Molière aren't calculations of this pair. They're the general screened Coulomb formulas that simulators of sputtering and implantation use, with the last two on Firsov's screening length, as in SDTrimSP's manual (Mutzke et al., report IPP 2019-02).", "numerical_checks": "A sample of 89 pairs was searched again, about twice as widely. Atoms with open d shells are the hardest to search, and there is one such atom in 39 of those pairs, and two in 14. Of the sample's 1845 distances, the second search was over 0.05 eV lower at 5 (at worst by 0.08 eV, for Mg–La at 2.2 Å, or 4% of its energy of 2.11 eV), and the first at 4 (at worst by 0.12 eV, for Br–Zr at 2 Å, or 7.1% of its energy of -1.67 eV). At 24 test geometries of 12 pairs, a much finer grid, exact integrals on the same density, and dropping fewer nearly dependent functions each moved r²SCAN's repulsion by at most 0.004 eV, and at most 0.7%.", "lab_check": "This sort of pair hasn't been checked against measurements, which we have only for pairs of noble gases. Pairs of noble gases missed our check against 26 curves of 14 pairs, which were fitted to the scattering of fast beams between 1954 and 1974, and mostly come from one review (Leonas, Sov. Phys. Usp. 15, 266 (1973)). At the middles of those curves, from 0.4 to 78 eV, r²SCAN's closest approach is off by a mean 5.4% (the mark was 5%, the signed mean is +3.7% and the worst 13%), CCSD(T)'s by 5.4% and the ZBL formula's by 9.7%. In its changes between pairs, of a mean 0.61 Å, r²SCAN is off by 21% (the mark was a third), with the right sign in 219 of the 222 over 0.1 Å.", "free_atoms_in_r²SCAN": {"Al": {"spin": 1, "highest_filled_level_eV": -3.33}, "Zn": {"spin": 0, "highest_filled_level_eV": -6.22}}, "energies_eV": [{"distance_Å": 0.2, "r²SCAN": 7449.4, "LDA": 7436.0, "PBE0": 7446.3, "ωB97M-V": 7450.3, "Hartree–Fock": 7449.6, "MP2": 7450.4, "CCSD(T)": 7449.2, "ZBL": 7419.8, "Kr–C": 7539.5, "Molière": 7288.3}, {"distance_Å": 0.25, "r²SCAN": 4715.7, "LDA": 4704.6, "PBE0": 4713.7, "ωB97M-V": 4716.9, "Hartree–Fock": 4718.8, "MP2": 4718.9, "CCSD(T)": 4717.8, "ZBL": 4625.8, "Kr–C": 4761.0, "Molière": 4677.2}, {"distance_Å": 0.3, "r²SCAN": 3081.5, "LDA": 3072.7, "PBE0": 3080.1, "ωB97M-V": 3082.7, "Hartree–Fock": 3083.5, "MP2": 3083.8, "CCSD(T)": 3082.7, "ZBL": 3048.9, "Kr–C": 3180.0, "Molière": 3202.1}, {"distance_Å": 0.35, "r²SCAN": 2088.3, "LDA": 2080.6, "PBE0": 2087.8, "ωB97M-V": 2089.8, "Hartree–Fock": 2093.4, "MP2": 2090.8, "CCSD(T)": 2090.6, "ZBL": 2093.9, "Kr–C": 2209.5, "Molière": 2295.1}, {"distance_Å": 0.4, "r²SCAN": 1456.4, "LDA": 1449.6, "PBE0": 1455.8, "ωB97M-V": 1457.6, "Hartree–Fock": 1460.4, "MP2": 1458.7, "CCSD(T)": 1458.3, "ZBL": 1484.9, "Kr–C": 1581.6, "Molière": 1700.6}, {"distance_Å": 0.45, "r²SCAN": 1043.9, "LDA": 1038.2, "PBE0": 1043.2, "ωB97M-V": 1044.9, "Hartree–Fock": 1046.3, "MP2": 1045.8, "CCSD(T)": 1045.3, "ZBL": 1080.8, "Kr–C": 1159.1, "Molière": 1291.4}, {"distance_Å": 0.5, "r²SCAN": 768.6, "LDA": 763.8, "PBE0": 768.0, "ωB97M-V": 769.6, "Hartree–Fock": 770.1, "MP2": 770.2, "CCSD(T)": 769.7, "ZBL": 803.6, "Kr–C": 866.1, "Molière": 998.9}, {"distance_Å": 0.6, "r²SCAN": 449.0, "LDA": 445.4, "PBE0": 448.9, "ωB97M-V": 450.0, "Hartree–Fock": 450.9, "MP2": 450.7, "CCSD(T)": 450.2, "ZBL": 467.4, "Kr–C": 506.8, "Molière": 621.5}, {"distance_Å": 0.7, "r²SCAN": 269.2, "LDA": 266.4, "PBE0": 269.5, "ωB97M-V": 270.4, "Hartree–Fock": 271.7, "MP2": 270.6, "CCSD(T)": 270.6, "ZBL": 286.3, "Kr–C": 311.6, "Molière": 400.8}, {"distance_Å": 0.8, "r²SCAN": 158.1, "LDA": 156.2, "PBE0": 158.5, "ωB97M-V": 159.1, "Hartree–Fock": 159.7, "MP2": 158.5, "CCSD(T)": 158.8, "ZBL": 182.2, "Kr–C": 199.0, "Molière": 264.7}, {"distance_Å": 0.9, "r²SCAN": 94.97, "LDA": 93.71, "PBE0": 95.49, "ωB97M-V": 96.02, "Hartree–Fock": 96.13, "MP2": 95.33, "CCSD(T)": 95.56, "ZBL": 119.5, "Kr–C": 130.9, "Molière": 177.9}, {"distance_Å": 1.0, "r²SCAN": 59.3, "LDA": 58.43, "PBE0": 59.86, "ωB97M-V": 60.32, "Hartree–Fock": 60.31, "MP2": 59.65, "CCSD(T)": 59.89, "ZBL": 80.23, "Kr–C": 88.18, "Molière": 121.1}, {"distance_Å": 1.1, "r²SCAN": 38.52, "LDA": 37.89, "PBE0": 39.09, "ωB97M-V": 39.5, "Hartree–Fock": 39.53, "MP2": 38.88, "CCSD(T)": 39.15, "ZBL": 54.95, "Kr–C": 60.49, "Molière": 83.27}, {"distance_Å": 1.2, "r²SCAN": 25.84, "LDA": 25.38, "PBE0": 26.41, "ωB97M-V": 26.78, "Hartree–Fock": 26.92, "MP2": 26.19, "CCSD(T)": 26.52, "ZBL": 38.3, "Kr–C": 42.1, "Molière": 57.76}, {"distance_Å": 1.3, "r²SCAN": 17.71, "LDA": 17.36, "PBE0": 18.27, "ωB97M-V": 18.62, "Hartree–Fock": 18.86, "MP2": 18.06, "CCSD(T)": 18.42, "ZBL": 27.1, "Kr–C": 29.65, "Molière": 40.34}, {"distance_Å": 1.4, "r²SCAN": 12.27, "LDA": 12.0, "PBE0": 12.81, "ωB97M-V": 13.15, "Hartree–Fock": 13.46, "MP2": 12.61, "CCSD(T)": 13.01, "ZBL": 19.45, "Kr–C": 21.07, "Molière": 28.35}, {"distance_Å": 1.5, "r²SCAN": 8.525, "LDA": 8.099, "PBE0": 9.035, "ωB97M-V": 9.252, "Hartree–Fock": 9.703, "MP2": 8.867, "CCSD(T)": 9.254, "ZBL": 14.14, "Kr–C": 15.09, "Molière": 20.02}, {"distance_Å": 1.6, "r²SCAN": 5.903, "LDA": 5.319, "PBE0": 6.287, "ωB97M-V": 6.393, "Hartree–Fock": 7.041, "MP2": 6.165, "CCSD(T)": 6.401, "ZBL": 10.4, "Kr–C": 10.88, "Molière": 14.2}, {"distance_Å": 1.8, "r²SCAN": 2.426, "LDA": 1.953, "PBE0": 2.749, "ωB97M-V": 2.874, "Hartree–Fock": 3.799, "MP2": 2.672, "CCSD(T)": 2.891, "ZBL": 5.812, "Kr–C": 5.735, "Molière": 7.229}, {"distance_Å": 2.0, "r²SCAN": 0.689, "LDA": 0.313, "PBE0": 0.951, "ωB97M-V": 1.098, "Hartree–Fock": 1.964, "MP2": 0.941, "CCSD(T)": 1.113, "ZBL": 3.373, "Kr–C": 3.07, "Molière": 3.726}, {"distance_Å": 2.2, "r²SCAN": -0.117, "LDA": -0.42, "PBE0": 0.089, "ωB97M-V": 0.249, "Hartree–Fock": 0.947, "MP2": 0.137, "CCSD(T)": 0.263, "ZBL": 2.021, "Kr–C": 1.662, "Molière": 1.94}, {"distance_Å": 2.4, "r²SCAN": -0.432, "LDA": -0.686, "PBE0": -0.278, "ωB97M-V": -0.118, "Hartree–Fock": 0.437, "MP2": -0.186, "CCSD(T)": -0.099, "ZBL": 1.243, "Kr–C": 0.908, "Molière": 1.018}], "closest_approach": {"about": "The turning point of a head-on collision with that energy in the centre-of-mass frame, by interpolating each method's energies.", "values": [{"energy_eV": 1, "distance_Å": {"r²SCAN": 1.951, "LDA": 1.897, "PBE0": 1.992, "ωB97M-V": 2.017, "Hartree–Fock": 2.185, "MP2": 1.99, "CCSD(T)": 2.019, "ZBL": 2.493, "Kr–C": 2.368, "Molière": 2.406}, "formulas'_errors_in_%_of_r²SCAN's_distance": {"ZBL": 27.8, "Kr–C": 21.4, "Molière": 23.3}, "of_the_methods_but_Hartree–Fock": {"spread_in_%_of_r²SCAN's_distance": 6.3, "against_ZBL": "all stop the atoms closer together"}}, {"energy_eV": 3, "distance_Å": {"r²SCAN": 1.756, "LDA": 1.721, "PBE0": 1.78, "ωB97M-V": 1.79, "Hartree–Fock": 1.873, "MP2": 1.774, "CCSD(T)": 1.791, "ZBL": 2.045, "Kr–C": 2.007, "Molière": 2.066}, "formulas'_errors_in_%_of_r²SCAN's_distance": {"ZBL": 16.4, "Kr–C": 14.3, "Molière": 17.7}, "of_the_methods_but_Hartree–Fock": {"spread_in_%_of_r²SCAN's_distance": 4.0, "against_ZBL": "all stop the atoms closer together"}}, {"energy_eV": 10, "distance_Å": {"r²SCAN": 1.456, "LDA": 1.447, "PBE0": 1.471, "ωB97M-V": 1.478, "Hartree–Fock": 1.491, "MP2": 1.466, "CCSD(T)": 1.478, "ZBL": 1.613, "Kr–C": 1.626, "Molière": 1.703}, "formulas'_errors_in_%_of_r²SCAN's_distance": {"ZBL": 10.8, "Kr–C": 11.7, "Molière": 17.0}, "of_the_methods_but_Hartree–Fock": {"spread_in_%_of_r²SCAN's_distance": 2.1, "against_ZBL": "all stop the atoms closer together"}}, {"energy_eV": 30, "distance_Å": {"r²SCAN": 1.162, "LDA": 1.157, "PBE0": 1.167, "ωB97M-V": 1.17, "Hartree–Fock": 1.171, "MP2": 1.165, "CCSD(T)": 1.168, "ZBL": 1.27, "Kr–C": 1.297, "Molière": 1.384}, "formulas'_errors_in_%_of_r²SCAN's_distance": {"ZBL": 9.3, "Kr–C": 11.6, "Molière": 19.1}, "of_the_methods_but_Hartree–Fock": {"spread_in_%_of_r²SCAN's_distance": 1.1, "against_ZBL": "all stop the atoms closer together"}}, {"energy_eV": 100, "distance_Å": {"r²SCAN": 0.89, "LDA": 0.887, "PBE0": 0.891, "ωB97M-V": 0.892, "Hartree–Fock": 0.892, "MP2": 0.89, "CCSD(T)": 0.891, "ZBL": 0.944, "Kr–C": 0.968, "Molière": 1.051}, "formulas'_errors_in_%_of_r²SCAN's_distance": {"ZBL": 6.1, "Kr–C": 8.8, "Molière": 18.1}, "of_the_methods_but_Hartree–Fock": {"spread_in_%_of_r²SCAN's_distance": 0.5, "against_ZBL": "all stop the atoms closer together"}}, {"energy_eV": 300, "distance_Å": {"r²SCAN": 0.679, "LDA": 0.677, "PBE0": 0.679, "ωB97M-V": 0.68, "Hartree–Fock": 0.681, "MP2": 0.68, "CCSD(T)": 0.68, "ZBL": 0.69, "Kr–C": 0.708, "Molière": 0.769}, "formulas'_errors_in_%_of_r²SCAN's_distance": {"ZBL": 1.6, "Kr–C": 4.3, "Molière": 13.3}, "of_the_methods_but_Hartree–Fock": {"spread_in_%_of_r²SCAN's_distance": 0.4, "against_ZBL": "all stop the atoms closer together"}}, {"energy_eV": 1000, "distance_Å": {"r²SCAN": 0.4568, "LDA": 0.4559, "PBE0": 0.4567, "ωB97M-V": 0.4569, "Hartree–Fock": 0.4571, "MP2": 0.4571, "CCSD(T)": 0.457, "ZBL": 0.4628, "Kr–C": 0.475, "Molière": 0.4998}, "formulas'_errors_in_%_of_r²SCAN's_distance": {"ZBL": 1.3, "Kr–C": 4.0, "Molière": 9.4}, "of_the_methods_but_Hartree–Fock": {"spread_in_%_of_r²SCAN's_distance": 0.3, "against_ZBL": "all stop the atoms closer together"}}, {"energy_eV": 3000, "distance_Å": {"r²SCAN": 0.3033, "LDA": 0.303, "PBE0": 0.3033, "ωB97M-V": 0.3034, "Hartree–Fock": 0.3034, "MP2": 0.3034, "CCSD(T)": 0.3034, "ZBL": 0.3021, "Kr–C": 0.3077, "Molière": 0.3093}, "formulas'_errors_in_%_of_r²SCAN's_distance": {"ZBL": -0.4, "Kr–C": 1.4, "Molière": 2.0}, "of_the_methods_but_Hartree–Fock": {"spread_in_%_of_r²SCAN's_distance": 0.1, "against_ZBL": "all stop the atoms farther apart"}}]}, "momentum_transfer_cross_section": {"about": "The classical scattering integral of 1 − cos θ over the impact area, at that energy in the centre-of-mass frame, by our own quadrature. A calculated curve counts only where it's positive, so the pair's attraction is left out. The nuclear stopping is the energy that the moving atom loses to one at rest, integrated over the impact area, and so is that area times half its loss in a head-on collision. It's for the elements' mean masses, and leaves out electronic stopping.", "values": [{"energy_eV": 100, "area_Å²": {"r²SCAN": 2.93, "LDA": 2.91, "PBE0": 2.94, "ωB97M-V": 2.95, "Hartree–Fock": 2.94, "MP2": 2.93, "CCSD(T)": 2.94, "ZBL": 3.38, "Kr–C": 3.55, "Molière": 4.14}, "formulas'_errors_in_%_of_r²SCAN's_area": {"ZBL": 15.3, "Kr–C": 21.3, "Molière": 41.5}, "nuclear_stopping": {"Al on Zn": {"energy_in_the_laboratory_eV": 141, "eV_Å²": {"r²SCAN": 171.0, "ZBL": 197.0}}, "Zn on Al": {"energy_in_the_laboratory_eV": 342, "eV_Å²": {"r²SCAN": 415.0, "ZBL": 478.0}}}}, {"energy_eV": 300, "area_Å²": {"r²SCAN": 1.75, "LDA": 1.74, "PBE0": 1.75, "ωB97M-V": 1.76, "Hartree–Fock": 1.76, "MP2": 1.75, "CCSD(T)": 1.75, "ZBL": 1.87, "Kr–C": 1.97, "Molière": 2.34}, "formulas'_errors_in_%_of_r²SCAN's_area": {"ZBL": 6.9, "Kr–C": 12.6, "Molière": 33.7}, "nuclear_stopping": {"Al on Zn": {"energy_in_the_laboratory_eV": 424, "eV_Å²": {"r²SCAN": 307.0, "ZBL": 328.0}}, "Zn on Al": {"energy_in_the_laboratory_eV": 1027, "eV_Å²": {"r²SCAN": 744.0, "ZBL": 795.0}}}}, {"energy_eV": 1000, "area_Å²": {"r²SCAN": 0.862, "LDA": 0.859, "PBE0": 0.862, "ωB97M-V": 0.863, "Hartree–Fock": 0.864, "MP2": 0.864, "CCSD(T)": 0.863, "ZBL": 0.885, "Kr–C": 0.933, "Molière": 1.07}, "formulas'_errors_in_%_of_r²SCAN's_area": {"ZBL": 2.6, "Kr–C": 8.2, "Molière": 24.2}, "nuclear_stopping": {"Al on Zn": {"energy_in_the_laboratory_eV": 1413, "eV_Å²": {"r²SCAN": 504.0, "ZBL": 517.0}}, "Zn on Al": {"energy_in_the_laboratory_eV": 3423, "eV_Å²": {"r²SCAN": 1220.0, "ZBL": 1250.0}}}}, {"energy_eV": 3000, "area_Å²": {"r²SCAN": 0.398, "LDA": 0.397, "PBE0": 0.398, "ωB97M-V": 0.398, "Hartree–Fock": 0.398, "MP2": 0.398, "CCSD(T)": 0.398, "ZBL": 0.4, "Kr–C": 0.419, "Molière": 0.444}, "formulas'_errors_in_%_of_r²SCAN's_area": {"ZBL": 0.6, "Kr–C": 5.3, "Molière": 11.7}, "nuclear_stopping": {"Al on Zn": {"energy_in_the_laboratory_eV": 4238, "eV_Å²": {"r²SCAN": 697.0, "ZBL": 701.0}}, "Zn on Al": {"energy_in_the_laboratory_eV": 10269, "eV_Å²": {"r²SCAN": 1690.0, "ZBL": 1700.0}}}}]}, "electronic_states": {"about": "In r²SCAN. The screening is the energy as a share of the bare nuclei's repulsion. The spin is the excess of electrons with one spin over those with the other, or 2S. Where S² is well over S(S + 1), the determinant mixes several spin states, and its spin needn't be the true ground state's. Other methods' spins are given where their lowest configuration's differs. A dipole is positive if the second atom's end is. The next configuration's energy is over the lowest's, and is given only where one that was run lies within 1 eV. It has to differ in its numbers of σ, π, δ or φ electrons, or of doubly filled orbitals.", "values": [{"distance_Å": 0.2, "screening": 0.265, "electrons": "19 σ, 20 π, 4 δ", "spin": 1, "S²": 0.75, "highest_filled_level_eV": -3.86, "dipole_D": 0.08, "starts_tried": 9}, {"distance_Å": 0.25, "screening": 0.21, "electrons": "20 σ, 19 π, 4 δ", "spin": 1, "S²": 0.76, "highest_filled_level_eV": -3.1, "dipole_D": -4.85, "starts_tried": 15}, {"distance_Å": 0.3, "screening": 0.165, "electrons": "20 σ, 19 π, 4 δ", "spin": 1, "S²": 0.76, "highest_filled_level_eV": -3.1, "dipole_D": -4.24, "starts_tried": 15}, {"distance_Å": 0.35, "screening": 0.13, "electrons": "20 σ, 19 π, 4 δ", "spin": 1, "S²": 0.76, "highest_filled_level_eV": -3.34, "dipole_D": -1.75, "starts_tried": 12}, {"distance_Å": 0.4, "screening": 0.104, "electrons": "20 σ, 19 π, 4 δ", "spin": 1, "S²": 0.75, "highest_filled_level_eV": -4.43, "dipole_D": 0.54, "starts_tried": 6}, {"distance_Å": 0.45, "screening": 0.0836, "electrons": "19 σ, 20 π, 4 δ", "spin": 1, "S²": 0.76, "highest_filled_level_eV": -5.68, "dipole_D": 1.43, "next_configuration_eV": 0.25, "starts_tried": 6}, {"distance_Å": 0.5, "screening": 0.0684, "electrons": "19 σ, 20 π, 4 δ", "spin": 1, "S²": 0.76, "highest_filled_level_eV": -6.61, "dipole_D": 1.66, "starts_tried": 6}, {"distance_Å": 0.6, "screening": 0.048, "electrons": "19 σ, 20 π, 4 δ", "spin": 1, "S²": 0.76, "highest_filled_level_eV": -6.54, "dipole_D": 2.24, "starts_tried": 9}, {"distance_Å": 0.7, "screening": 0.0336, "electrons": "20 σ, 19 π, 4 δ", "spin": 1, "S²": 1.52, "highest_filled_level_eV": -5.71, "dipole_D": 0.41, "next_configuration_eV": 0.23, "starts_tried": 14}, {"distance_Å": 0.8, "screening": 0.0225, "electrons": "21 σ, 18 π, 4 δ", "spin": 3, "S²": 3.75, "highest_filled_level_eV": -5.66, "dipole_D": -0.13, "next_configuration_eV": 0.68, "starts_tried": 14}, {"distance_Å": 0.9, "screening": 0.0152, "electrons": "21 σ, 18 π, 4 δ", "spin": 3, "S²": 3.75, "highest_filled_level_eV": -5.71, "dipole_D": -0.21, "starts_tried": 12}, {"distance_Å": 1.0, "screening": 0.0106, "electrons": "21 σ, 18 π, 4 δ", "spin": 3, "S²": 3.75, "highest_filled_level_eV": -5.79, "dipole_D": -0.23, "starts_tried": 11}, {"distance_Å": 1.1, "screening": 0.00755, "electrons": "21 σ, 18 π, 4 δ", "spin": 3, "S²": 3.75, "highest_filled_level_eV": -5.52, "dipole_D": -0.24, "starts_tried": 11}, {"distance_Å": 1.2, "screening": 0.00552, "electrons": "21 σ, 18 π, 4 δ", "spin": 3, "S²": 3.75, "highest_filled_level_eV": -5.3, "dipole_D": -0.22, "next_configuration_eV": 0.98, "starts_tried": 11}, {"distance_Å": 1.3, "screening": 0.0041, "electrons": "21 σ, 18 π, 4 δ", "spin": 3, "S²": 3.76, "highest_filled_level_eV": -5.1, "dipole_D": -0.17, "next_configuration_eV": 0.71, "starts_tried": 12}, {"distance_Å": 1.4, "screening": 0.00306, "electrons": "21 σ, 18 π, 4 δ", "spin": 3, "S²": 3.76, "highest_filled_level_eV": -4.93, "dipole_D": -0.09, "next_configuration_eV": 0.46, "starts_tried": 12}, {"distance_Å": 1.5, "screening": 0.00228, "electrons": "21 σ, 18 π, 4 δ", "spin": 3, "S²": 3.76, "highest_filled_level_eV": -4.78, "dipole_D": 0.01, "spin_in_other_methods": {"LDA": 1, "ωB97M-V": 1, "CCSD(T)": 1}, "next_configuration_eV": 0.21, "starts_tried": 14}, {"distance_Å": 1.6, "screening": 0.00168, "electrons": "22 σ, 17 π, 4 δ", "spin": 1, "S²": 0.76, "highest_filled_level_eV": -4.66, "dipole_D": 0.45, "spin_in_other_methods": {"Hartree–Fock": 3}, "next_configuration_eV": 0.02, "starts_tried": 13}, {"distance_Å": 1.8, "screening": 0.000777, "electrons": "22 σ, 17 π, 4 δ", "spin": 1, "S²": 0.76, "highest_filled_level_eV": -4.36, "dipole_D": 0.57, "spin_in_other_methods": {"Hartree–Fock": 3}, "next_configuration_eV": 0.46, "starts_tried": 12}, {"distance_Å": 2.0, "screening": 0.000245, "electrons": "22 σ, 17 π, 4 δ", "spin": 1, "S²": 0.76, "highest_filled_level_eV": -4.11, "dipole_D": 0.6, "next_configuration_eV": 0.86, "starts_tried": 12}, {"distance_Å": 2.2, "screening": -4.57e-05, "electrons": "22 σ, 17 π, 4 δ", "spin": 1, "S²": 0.76, "highest_filled_level_eV": -3.9, "dipole_D": 0.58, "next_configuration_eV": 0.98, "starts_tried": 12}, {"distance_Å": 2.4, "screening": -0.000185, "electrons": "22 σ, 17 π, 4 δ", "spin": 1, "S²": 0.76, "highest_filled_level_eV": -3.74, "dipole_D": 0.54, "next_configuration_eV": 0.71, "starts_tried": 12}]}, "convergence_with_the_basis": [{"distance_Å": 0.3, "r²SCAN_eV": {"double_zeta": 3130.7, "triple_zeta": 3081.5, "quadruple_zeta": 3078.5}, "triple_over_quadruple_in_%": 0.1}, {"distance_Å": 0.7, "r²SCAN_eV": {"double_zeta": 271.8, "triple_zeta": 269.2, "quadruple_zeta": 269.1}, "triple_over_quadruple_in_%": 0.0}, {"distance_Å": 1.2, "r²SCAN_eV": {"double_zeta": 26.16, "triple_zeta": 25.84, "quadruple_zeta": 25.81}, "triple_over_quadruple_in_%": 0.1}, {"distance_Å": 1.8, "r²SCAN_eV": {"double_zeta": 2.51, "triple_zeta": 2.426, "quadruple_zeta": 2.415}, "triple_over_quadruple_in_%": 0.4}], "against_VASP": {"about": "How close VASP's PAW files can come. These are other runs than those above: r²SCAN without spin and with Fermi smearing of 0.3 eV, for the pair and its atoms, so that both codes treat spin and occupations alike. The values are free energies. VASP had its PBE-made files, a cubic box of 11 Å and the stated cutoff. Its error is against PySCF with all electrons, and includes those of its frozen cores, its overlapping spheres, its cutoff and its box, and that of PySCF's basis. The box's reached 3.5% in tests with Cs, at 3 eV. VASP's error is given as a percentage only where the all-electron repulsion is over 3 eV. A null is a run that didn't converge or finish, as VASP's may not where its spheres overlap far.", "values": [{"distance_Å": 0.8, "all_electrons_eV": 158.6, "VASP_eV": {"Al and Zn at 400 eV": 46.9, "Al_sv_GW and Zn_sv_GW at 900 eV": null}, "error_in_%": {"Al and Zn at 400 eV": -70.4}}, {"distance_Å": 0.9, "all_electrons_eV": 95.71, "VASP_eV": {"Al and Zn at 400 eV": 37.0, "Al_sv_GW and Zn_sv_GW at 900 eV": null}, "error_in_%": {"Al and Zn at 400 eV": -61.3}}, {"distance_Å": 1.0, "all_electrons_eV": 60.08, "VASP_eV": {"Al and Zn at 400 eV": 31.27, "Al_sv_GW and Zn_sv_GW at 900 eV": 28.32}, "error_in_%": {"Al and Zn at 400 eV": -48.0, "Al_sv_GW and Zn_sv_GW at 900 eV": -52.9}}, {"distance_Å": 1.1, "all_electrons_eV": 39.25, "VASP_eV": {"Al and Zn at 400 eV": 26.58, "Al_sv_GW and Zn_sv_GW at 900 eV": 28.74}, "error_in_%": {"Al and Zn at 400 eV": -32.3, "Al_sv_GW and Zn_sv_GW at 900 eV": -26.8}}, {"distance_Å": 1.2, "all_electrons_eV": 26.48, "VASP_eV": {"Al and Zn at 400 eV": 21.77, "Al_sv_GW and Zn_sv_GW at 900 eV": 24.62}, "error_in_%": {"Al and Zn at 400 eV": -17.8, "Al_sv_GW and Zn_sv_GW at 900 eV": -7.0}}, {"distance_Å": 1.3, "all_electrons_eV": 18.21, "VASP_eV": {"Al and Zn at 400 eV": 16.91, "Al_sv_GW and Zn_sv_GW at 900 eV": 18.34}, "error_in_%": {"Al and Zn at 400 eV": -7.1, "Al_sv_GW and Zn_sv_GW at 900 eV": 0.7}}, {"distance_Å": 1.4, "all_electrons_eV": 12.61, "VASP_eV": {"Al and Zn at 400 eV": 12.47, "Al_sv_GW and Zn_sv_GW at 900 eV": 12.84}, "error_in_%": {"Al and Zn at 400 eV": -1.1, "Al_sv_GW and Zn_sv_GW at 900 eV": 1.8}}, {"distance_Å": 1.5, "all_electrons_eV": 8.683, "VASP_eV": {"Al and Zn at 400 eV": 8.804, "Al_sv_GW and Zn_sv_GW at 900 eV": 8.793}, "error_in_%": {"Al and Zn at 400 eV": 1.4, "Al_sv_GW and Zn_sv_GW at 900 eV": 1.3}}, {"distance_Å": 1.6, "all_electrons_eV": 5.883, "VASP_eV": {"Al and Zn at 400 eV": 5.989, "Al_sv_GW and Zn_sv_GW at 900 eV": 5.918}, "error_in_%": {"Al and Zn at 400 eV": 1.8, "Al_sv_GW and Zn_sv_GW at 900 eV": 0.6}}, {"distance_Å": 1.8, "all_electrons_eV": 2.439, "VASP_eV": {"Al and Zn at 400 eV": 2.462, "Al_sv_GW and Zn_sv_GW at 900 eV": 2.436}}, {"distance_Å": 2.0, "all_electrons_eV": 0.709, "VASP_eV": {"Al and Zn at 400 eV": 0.703, "Al_sv_GW and Zn_sv_GW at 900 eV": 0.701}}]}, "run_times": ["a free atom's levels in PySCF, in r²SCAN and then Hartree–Fock, to choose its frozen core, 2 runs (1 atoms): 2 to 3 s each on 16 vCPUs (AMD EPYC).", "all-electron runs of a free atom in PySCF: a search of its configurations in r²SCAN, and then LDA, PBE0, ωB97M-V, Hartree–Fock, MP2 and CCSD(T), 2 runs (1 atoms): 10 to 18 s each on 16 vCPUs (AMD EPYC).", "all-electron runs of the pair at each distance in PySCF: a search of its configurations in r²SCAN, and then LDA, PBE0, ωB97M-V, Hartree–Fock, MP2 and CCSD(T) (2 atoms): 2,123 s on 16 vCPUs (AMD EPYC).", "a search of the pair's configurations, in all-electron Hartree–Fock in PySCF (2 atoms): 324 s on 16 vCPUs (AMD EPYC).", "all-electron r²SCAN single points without spin in PySCF, of the pair and its atoms (2 atoms): 41 s on 16 vCPUs (AMD EPYC)."]}